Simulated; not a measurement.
{"formula": "Mg3Pd2PtIn3", "space_group": "P-62m", "property": "orbital make-up of the electronic states", "method": {"name": "r²SCAN, with Löwdin's projections of the states", "program": "our DFT code", "known_error": "In our tests on 61 crystals, our DFT code and VASP agreed within 0.05 eV on a centre and 1 point on a share nine times in ten, but another choice of orbitals often changes a share by 10 to 60% of itself, and typically moves a centre by 0.1 eV, or by 0.3 for an early metal's d and 0.7 for a metal's p."}, "notes": ["Our DFT code projects the states on free atoms' orbitals, made orthogonal by Löwdin's method, and our own script averages over energy, so counts and shares are approximate.", "A shell's centre is the mean energy of the middle 80% of its filled states, over all its element's atoms, and its marks are the means around their 10% and 90% points. Its count includes its share of the bonds, so a formally empty shell has one too.", "Energies are from the Fermi level, and states are counted down to −12 eV, or −17 for In 5s and In 5p. A shell may have gaps between its marks, so its centre is a mean and needn't be a level. Weight in a distant band can pull a mark far out, and the centre too.", "Densities of states are of both spins, and are converged to about 5%, except beside narrow peaks and in dips. Those at the Fermi level are averaged over about 0.1 eV, so beside a steep edge they take in its tail.", "The rest of the states lies in shells that aren't named, such as most elements' outer s, or in no orbital, as between the atoms. Most metals' empty p shells aren't projected on, so their neighbours' counts and shares take in part of that weight.", "These states are calculated without spin–orbit coupling, which would split In 5p and Pt 5d."], "values": {"filled_shells": {"Pd 4d": {"electrons_per_atom": 9.5, "centre_eV": -3.23, "lower_mark_eV": -4.4, "upper_mark_eV": -2.1}, "Pt 5d": {"electrons_per_atom": 9.3, "centre_eV": -3.49, "lower_mark_eV": -4.6, "upper_mark_eV": -2.2}, "In 5s": {"electrons_per_atom": 1.3, "centre_eV": -5.87, "lower_mark_eV": -8.3, "upper_mark_eV": -1.3}, "In 5p": {"electrons_per_atom": 2.6, "centre_eV": -3.13, "lower_mark_eV": -6.6, "upper_mark_eV": -0.6}}, "states_at_the_fermi_level_per_eV_per_atom": 0.31, "mean_states_per_eV_per_atom_in_ranges_from_the_fermi_level": {"−1.5 to 0 eV": 0.4, "−0.3 to 0 eV": 0.3, "0 to 0.3 eV": 0.3, "0 to 1.5 eV": 0.28}, "shares_at_the_fermi_level_percent": {"In 5p": 47, "Pd 4d": 11, "In 5s": 9, "Pt 5d": 7, "the rest": 26}, "states_at_the_fermi_level_per_eV_per_atom_of_its_element": {"Pd 4d": 0.15, "Pt 5d": 0.19, "In 5s": 0.086, "In 5p": 0.44}}, "structure": {"cell": {"a": 7.586, "c": 3.313}, "sites": [["Mg", "3f", 0.274, 0, 0], ["Pd", "2c", "1/3", "2/3", 0], ["Pt", "1b", 0, 0, 0.5], ["In", "3g", 0.6198, 0, 0.5]], "relaxed_in": "r²SCAN", "starting_structure": "a calculated one from the Alexandria database"}, "ground_state": {"method": "r²SCAN", "program": "our DFT code", "energy_above_hull_meV_per_atom": 41, "magnetic_order": "none"}, "notes_on_the_results": {"notes": ["Within 1.5 eV of the Fermi level the density of states, per eV and atom and averaged over about 0.1 eV, is highest (0.59) at −1.00 eV. It stays above half of that from −1.63 to −0.43 eV, which reaches beyond those 1.5 eV. Within 1.5 eV of the Fermi level it is lowest (0.17) at +0.50 eV."]}, "run_times": {"this_property": ["Our DFT code, r²SCAN single point with density of states (9 atoms, 396 k-points, 2,000-point k-mesh for the density of states): 23 s on 16 vCPUs (AMD EPYC)."]}}